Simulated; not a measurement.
{"formula": "ZnPtO3", "space_group": "R-3", "property": "Bader charges", "method": {"name": "r²SCAN, with Bader's analysis of the density", "program": "our DFT code", "known_error": "In our tests on over 100 crystals, our DFT code's and VASP's mean charges of an element differed by 0.01 e in the median, and by about 0.3 e at most, in perchlorates, where our DFT code's match a calculation with all the electrons."}, "notes": ["A Bader charge is not an oxidation state: in a salt it's usually smaller, and in an alloy it also counts how the atoms share the space.", "Our own script averages the atoms' charges, and gives any maximum of the density on a bond between two like atoms of a non-metal or metalloid to those atoms.", "The values leave out spin–orbit coupling.", "The remaining notes are on the crystal's structure and ground state.", "The gap of an oxide of Zn, Cd, In or tetravalent Sn in r²SCAN is often half the real one."], "structure": {"cell": {"a": 5.228, "c": 13.752}, "sites": [["Zn", "6c", 0, 0, 0.1297], ["Pt", "6c", 0, 0, 0.3409], ["O", "18f", 0.0128, 0.3125, 0.2524]], "relaxed_in": "r²SCAN", "starting_structure": "a calculated one from the Alexandria database"}, "values": {"mean_charges_e": {"Zn": 1.38, "Pt": 1.6, "O": -0.99}, "mean_basin_volumes_Å3": {"Zn": 9.3, "Pt": 12.4, "O": 10.8}}, "ground_state": {"method": "r²SCAN", "program": "our DFT code", "energy_above_hull_meV_per_atom": 40, "magnetic_order": "none"}, "run_times": {"this_property": ["Our DFT code, r²SCAN single point with Bader charges (10 atoms, 7×7×7 k-mesh): 11 s on 4 vCPUs (AMD EPYC)."]}}